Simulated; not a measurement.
{"material": "amorphous Ga₂O₃", "defect": "holes trapped by the film itself, singly and as a closed-shell pair", "method": "These results are calculated by density functional theory, in the hybrid HSE06 unless a key names another functional. The film is modelled by 6 periodic cells, with no surface, which were chosen from 8 for a low energy and a wide gap. First the learned potential PET-MAD-S 1.6 quenched them from the melt at about 50 K/ps, with springs to keep hot anions from pairing. r²SCAN then aged each by keeping whichever of over 100 local disturbances lowered it, and r²SCAN+rVV10 relaxed it to zero stress. Plain r²SCAN then relaxed its atoms once more. Each site is one cell, with the deepest trap that was found in it at each charge. A pair can lie elsewhere than a single carrier, or switch several bonds, so U needn't be one trap's. Our plane-wave PAW DFT code relaxed each charge at fixed volume and spin, first in r²SCAN (500 eV) from distorted starts and from the neighbouring charges' structures, and then in HSE06 (450 eV) from the best of those, at the k-point (¼, ¼, ¼), with Γ too for the band edges. Spin–orbit coupling and zero-point motion are left out. Charged cells have Kumagai and Oba's correction, and vertical levels that of Gake et al., both in our own code, with the film's dielectric constants from perturbation theory in r²SCAN, at Γ in one to three of its cells.", "known_error": "In our tests, mostly on vacancies, H and main-group guests in oxides and nitrides, a site's thermodynamic level in HSE06 moved by 0.05 eV in VASP at the same structures (root mean square), by 0.2 in a cell four times as large, and by 0.2 with 60% more starts, which moved a mean of six sites by 0.1. Most hardly moved, and a few by 1 eV or more. Those starts moved HSE06's vertical levels by 0.4 eV, and formation energies in both HSE06 and r²SCAN by 0.2, apart from two sites in Si₃N₄. Where we compared them, HSE06's gaps of such cells lay from about 1.5 eV under measured ones (SiO₂ and AlN) to about 1 over (Nb₂O₅), so whether a level near an edge is in a real film's gap isn't settled.", "check_against_measurements": "In HSE06, eleven vertical levels in amorphous oxides were 0.9 eV from measured absorption, photoemission and detrapping energies (root mean square), which misses our bar of 0.6, though an absorption also has the attraction that these leave out. The error in a change was 1.2 eV, against 2.1 for predicting none. HSE06's thermodynamic levels in two silicate glasses failed against redox potentials in melts: under 80% of pairs were in order, and changes were worse than predicting none. A melt compensates each charge and these cells don't, and the errors follow the defect's charge, by about 1 eV for each unit.", "definitions": "A level is the Fermi level at which two relaxed charges are equal in energy, whatever barrier lies between them. A vertical level keeps the atoms of its first charge, and has no attraction between electron and hole. Each method's edges are its own highest filled and lowest empty levels of the same cell with nothing added. They can be tail states, and they and the film's own traps can lie on the miscoordinated atoms that a fast quench leaves. U is the level at which a charge gains an electron less that at which it loses one. A carrier counts as spread if under about half of it lies in a sphere of 15 atoms' volume. So small a cell can't hold a shallow, hydrogen-like state. A state with no unpaired electron is spin-restricted. Each method has its own state of each charge, which is the lowest that it found, except that one with a spread carrier has to be 0.7 eV lower to count. Charges that weren't tried can be lower, as the film itself can trap further carriers. A bond is any contact within 0.45 Å of the covalent radii's sum that no third atom bridges at over 80°. An atom's spin or share is that in its Voronoi cell.", "charges_tried": ["+2", "+1", "0"], "site": "4 of 6", "the_host_cells_atoms_by_number_of_bonds_in_r2scan": {"Ga": {"4": 15, "5": 23, "6": 4}, "O": {"3": 53, "4": 10}}, "structure_before_relaxing_made_from_the_r2scan_host": {"lattice_angstrom": [[10.569, -0.073, -0.268], [-0.071, 10.594, 0.08], [-0.266, 0.076, 10.57]], "positions_angstrom": {"Ga1": [5.75, 8.42, 4.75], "Ga2": [0.6, 3.63, 4.98], "Ga3": [1.84, 9.27, 3.07], "Ga4": [3.6, 7.51, 6.93], "Ga5": [6.19, 9.57, 7.2], "Ga6": [1.08, 9.78, 0.24], "Ga7": [9.38, 9.26, 2.07], "Ga8": [5.06, 2.81, 3.34], "Ga9": [3.12, 1.49, 0.92], "Ga10": [7.86, 6.61, 6.37], "Ga11": [5.91, 2.19, 6.37], "Ga12": [7.28, 0.48, 4.23], "Ga13": [10.01, 6.97, 4.43], "Ga14": [1.47, 3.83, 9.96], "Ga15": [7.93, 7.07, 0.19], "Ga16": [7.8, 3.69, 4.24], "Ga17": [5.35, 0.47, 9.79], "Ga18": [3.54, 5.74, 9.87], "Ga19": [9.54, 4.31, 1.7], "Ga20": [6.12, 4.52, 1.06], "Ga21": [9.98, 2.07, 9.99], "Ga22": [9.15, 9.82, 6.56], "Ga23": [0.94, 1.61, 7.55], "Ga24": [0.95, 8.21, 8.66], "Ga25": [3.84, 2.69, 8.31], "Ga26": [8.58, 10.05, 9.67], "Ga27": [7.16, 2.46, 9.34], "Ga28": [0.76, 6.53, 0.89], "Ga29": [4.34, 7.13, 2.34], "Ga30": [9.33, 5.62, 9.03], "Ga31": [4.71, 10.16, 2.38], "Ga32": [2.49, 4.43, 2.23], "Ga33": [7.83, 1.65, 1.48], "Ga34": [2.11, 6.01, 4.49], "Ga35": [7.45, 6.41, 3.06], "Ga36": [10.12, 1.03, 3.78], "Ga37": [4.97, 4.96, 5.73], "Ga38": [6.31, 5.44, 8.51], "Ga39": [8.95, 3.47, 7.28], "Ga40": [2.84, 1.27, 5.24], "Ga41": [1.12, 9.18, 5.79], "Ga42": [4.0, 8.6, 9.93], "O43": [0.43, -0.04, 6.88], "O44": [8.92, 7.64, 2.99], "O45": [-0.41, 0.32, 0.46], "O46": [7.54, 6.81, 8.97], "O47": [5.89, 4.25, 4.35], "O48": [6.12, 6.02, 6.78], "O49": [4.56, 4.07, 2.01], "O50": [2.29, 5.37, 0.38], "O51": [9.59, 3.0, 3.75], "O52": [5.73, 6.98, 3.63], "O53": [3.86, 1.63, 9.93], "O54": [7.19, 0.71, 10.33], "O55": [4.38, 1.34, 2.3], "O56": [2.17, 10.56, 1.52], "O57": [2.04, 2.95, 1.13], "O58": [0.43, 5.53, 5.16], "O59": [4.7, 8.76, 6.19], "O60": [2.31, 4.08, 4.12], "O61": [7.86, 4.58, 2.51], "O62": [4.3, 7.1, 0.54], "O63": [6.68, 6.37, 1.3], "O64": [6.91, 2.1, 3.29], "O65": [10.26, 9.3, 9.02], "O66": [3.53, 6.12, 5.72], "O67": [3.68, 8.76, 2.95], "O68": [2.22, 9.07, 9.74], "O69": [0.75, 8.31, 1.51], "O70": [6.37, 0.44, 5.93], "O71": [5.17, 9.58, 8.74], "O72": [8.52, 0.3, 2.54], "O73": [7.92, 9.82, 7.95], "O74": [8.43, 8.77, 0.51], "O75": [5.74, 1.76, 8.3], "O76": [0.14, 10.06, 3.44], "O77": [9.33, 5.82, 0.39], "O78": [2.75, 1.69, 7.1], "O79": [1.07, 1.89, 9.39], "O80": [8.8, 1.91, 8.52], "O81": [5.22, 4.94, 9.88], "O82": [4.89, 3.67, 7.04], "O83": [0.3, 6.75, 9.53], "O84": [6.77, 2.88, 0.52], "O85": [4.49, 2.01, 4.93], "O86": [3.97, 7.07, 8.64], "O87": [7.25, 8.35, 5.93], "O88": [0.05, 3.09, 6.8], "O89": [1.87, 8.08, 7.09], "O90": [2.86, 4.19, 8.85], "O91": [5.04, 9.78, 0.63], "O92": [2.44, 10.11, 4.85], "O93": [8.91, 0.4, 5.08], "O94": [0.57, 5.19, 2.26], "O95": [6.11, 9.78, 3.55], "O96": [9.38, 2.64, 0.97], "O97": [9.92, 8.24, 5.85], "O98": [7.6, 4.12, 8.68], "O99": [9.11, 5.48, 7.18], "O100": [8.26, 5.86, 4.7], "O101": [1.15, 1.82, 4.69], "O102": [10.25, 3.99, 9.39], "O103": [7.62, 3.04, 6.01], "O104": [1.25, 7.81, 4.33], "O105": [2.91, 6.18, 2.83]}}, "gap_in_hse06_ev": 3.67, "gap_in_r2scan_ev": 2.52, "levels": [{"charges": "+2/+1", "above_valence_edge_in_hse06_ev": 1.77, "below_conduction_edge_in_hse06_ev": 1.9, "above_valence_edge_in_r2scan_ev": 0.66}, {"charges": "+1/0", "above_valence_edge_in_hse06_ev": 0.79, "below_conduction_edge_in_hse06_ev": 2.89, "above_valence_edge_in_r2scan_ev": 0.1}, {"charges": "+2/0", "above_valence_edge_in_hse06_ev": 1.28, "below_conduction_edge_in_hse06_ev": 2.4, "above_valence_edge_in_r2scan_ev": 0.38}], "vertical_levels": [{"from_charge": "+1", "to_charge": "0", "above_valence_edge_in_hse06_ev": 2.67, "below_conduction_edge_in_hse06_ev": 1.0}], "u_by_charge_in_hse06_ev": {"+1": -0.98}, "states_in_hse06": [{"charge": "+2", "unpaired_electrons": 0, "carriers": "bound", "lowest_of_the_charges_tried_at_fermi_levels": "below 1.28 eV", "correction_included_in_hse06_ev": 0.53, "new_bonds_between_anions": ["O65–O83 at 1.44 Å"], "trapped_pairs": [{"what": "two holes, in a new bond", "mainly_on": [{"atom": "O65", "bonds": "O at 1.44, Ga at 1.87 Å"}, {"atom": "O83", "bonds": "O at 1.44, Ga at 1.99, Ga at 2.05 Å"}]}], "other_minima": [{"uncorrected_energy_over_this_in_hse06_ev": 0.31, "unpaired_electrons": 0}], "unpaired_electrons_tried_in_either_method": [0], "starts": {"HSE06": 2, "r²SCAN": 12}, "largest_force_ev_per_angstrom": 0.015, "relaxed_positions_of_atoms_that_moved_over_0.15_angstrom": {"Ga7": [9.27, 9.2, 2.23], "Ga18": [3.44, 5.83, 9.79], "Ga20": [5.98, 4.5, 0.99], "Ga22": [9.06, 9.69, 6.5], "Ga24": [1.15, 9.05, 8.28], "Ga26": [8.3, 10.06, 9.78], "Ga41": [1.13, 9.02, 5.51], "O43": [0.36, -0.15, 7.28], "O45": [-0.32, 0.14, -0.04], "O50": [2.16, 5.47, 0.24], "O65": [10.3, 8.35, 9.08], "O68": [2.25, 9.42, 9.67], "O83": [0.13, 7.06, 9.57], "O89": [1.97, 8.2, 6.95], "O97": [10.0, 8.28, 5.71], "O101": [1.13, 1.73, 4.87], "O104": [1.27, 7.7, 4.18]}}, {"charge": "+1", "unpaired_electrons": 1, "carriers": "bound", "correction_included_in_hse06_ev": 0.17, "atoms_with_most_spin": [{"atom": "O60", "spin": 0.76, "bonds": "Ga at 1.99, Ga at 2.11 Å"}, {"atom": "O101", "spin": 0.18, "bonds": "Ga at 1.88, Ga at 1.92, Ga at 1.95 Å"}], "other_minima": [{"uncorrected_energy_over_this_in_hse06_ev": 0.28, "unpaired_electrons": 1}], "unpaired_electrons_tried_in_either_method": [1], "starts": {"HSE06": 6, "r²SCAN": 8}, "largest_force_ev_per_angstrom": 0.014, "relaxed_positions_of_atoms_that_moved_over_0.15_angstrom": {"Ga34": [2.1, 6.23, 4.57], "O60": [2.33, 3.82, 4.04], "O105": [3.01, 6.0, 3.01]}}, {"charge": "0", "unpaired_electrons": 0, "lowest_of_the_charges_tried_at_fermi_levels": "above 1.28 eV", "unpaired_electrons_tried_in_either_method": [0], "starts": {"HSE06": 2, "r²SCAN": 3}, "largest_force_ev_per_angstrom": 0.016}]}